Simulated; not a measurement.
{"formula": "CdIn2S4", "space_group": "Fd-3m", "property": "surface energy and band edges", "of": {"face": "(1 0 0)", "terminations": ["half a plane of Cd, with 2 S at 1.26 Å beneath it as cut", "half a plane of Cd, with 2 S at 1.26 Å beneath it as cut"]}, "method": {"name": "r²SCAN on a slab, with HSE06 for the band edges that are marked so", "program": "dft", "known_error": "In our tests on ten faces, ionisation energies were on average 0.4 eV off in HSE06 and 0.8 in r²SCAN, and up to 1.1 and 1.7 too low (MgO), and seven faces' affinities 0.3 and 0.4 eV off on average, and up to 0.9 and 1.2; the surface energy is untested."}, "notes": ["The band edges are the crystal's own, and leave out the face's states in the gap, which either side may hold.", "The cut leaves half of one plane on each side, and a face that ends in a whole plane can have very different values.", "The cut breaks 6.7 In–S (2.63 Å) and 3.4 Cd–S (2.54 Å) bonds per nm², for the two new faces together.", "The slab's two sides end in the same planes, but their atoms may lie differently, so its energy and stress are their means, and any pair of numbers has one for each.", "The slab is bare and stoichiometric. A learned potential (PET-OMat) chose its cut and starting positions, from which r²SCAN relaxed it, with its middle held. A reconstruction may have been missed.", "The remaining notes are on the crystal's structure and ground state.", "The gap in r²SCAN is typically 20 to 30% too narrow, by our tests."], "caution": "Some of these results are doubtful; see the notes after them.", "values": {"mean_surface_energy_J_per_m2": 0.51, "ionisation_energy_eV": [6.41, 6.4], "electron_affinity_eV": [4.65, 4.63], "ionisation_energy_hse06_eV": [6.75, 6.74], "electron_affinity_hse06_eV": [4.54, 4.53], "filled_surface_states_above_valence_top_eV": 0.61, "mean_tensile_surface_stress_averaged_over_directions_N_per_m": 0.5, "outer_atoms_move_out_from_slab_middle_A": [{"Cd": -1.14}, {"Cd": -1.1}]}, "structure": {"origin_choice": 2, "cell": {"a": 10.919}, "sites": [["Cd", "8a", 0.125, 0.125, 0.125], ["In", "16d", 0.5, 0.5, 0.5], ["S", "32e", 0.2595, 0.2595, 0.2595]], "relaxed_in": "r²SCAN", "starting_structure": "a measured one from the Crystallography Open Database", "slab": {"atoms": 84, "thickness_A": 16.4, "surface_cell": {"a": 7.72, "b": 15.44, "gamma": 90.0}}}, "ground_state": {"method": "r²SCAN", "program": "dft", "energy_above_hull_meV_per_atom": 0, "magnetic_order": "none"}, "notes_on_the_results": {"notes": ["Relaxing moves Cd atoms by up to 1.1 Å, so the values are of a face that has rearranged, and may no longer end as it was cut.", "The surface stress isn't converged with thickness: a thinner slab gives 0.8 N/m.", "The remaining notes are on the crystal's structure and ground state.", "Learned potentials relaxed some other structures of this formula and put them higher, and DFT didn't calculate them, so one may still be lower."]}, "run_times": {"this_property": ["The learned potential PET-OMat, first guess at the structure, which DFT may not use (14 atoms): 9 s on 4 vCPUs (AMD EPYC).", "The learned potential PET-OMat, screening and relaxations of candidate slabs, 4 runs (at most 128 atoms): from 1.9 min (1 face) to 6.2 min (8 faces) on 16 vCPUs (AMD EPYC), summing to 13 min.", "r²SCAN single point, 14 runs: from 22 s (84 atoms, 2 k-points, cell with vacuum) to 6.1 min (126 atoms, 20 k-points, cell with vacuum) on 16 vCPUs (AMD EPYC), summing to 20 min.", "r²SCAN single point, 7 runs: from 13 s (14 atoms, 42 k-points) to 97 s (14 atoms, 595 k-points) on 4 vCPUs (AMD EPYC), summing to 4.8 min.", "r²SCAN relaxation in a fixed cell, 6 runs (cell with vacuum): from 29 s (42 atoms, 6 k-points, 5 steps) to 1.9 min (84 atoms, 6 k-points, 7 steps) on 16 vCPUs (AMD EPYC), summing to 6.8 min.", "r²SCAN single point with band energies, 3 runs (cell with vacuum): from 95 s (70 atoms, 6 k-points, bands at 14 k-points) to 4.9 min (126 atoms, 4 k-points, bands at 12 k-points) on 16 vCPUs (AMD EPYC), summing to 9.2 min.", "r²SCAN single point with band energies (14 atoms, 3×3×3 k-mesh, bands at 1 k-point): 7 s on 4 vCPUs (AMD EPYC).", "HSE06 single point with band energies (14 atoms, 3×3×3 k-mesh, bands at 1 k-point): 12 s on 16 vCPUs (AMD EPYC).", "HSE06 single point, 3 runs (cell with vacuum): from 85 s (56 atoms, 2 k-points) to 3.1 min (84 atoms, 2 k-points) on 16 vCPUs (AMD EPYC), summing to 6.0 min.", "Together these used 15 vCPU-hours.", "These runs were for 5 cuts of its faces together."]}}